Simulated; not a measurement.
{"formula": "YIrIn5", "space_group": "P4/mmm", "property": "relaxed structure and formation energy", "method": {"name": "r²SCAN", "program": "dft", "known_error": "On alloys and other crystals with few anions or none in our tests, it missed measured formation enthalpies by 0.05 eV per atom and volumes by 1.5% on average. Its competing phases and elements may have used one too. Put on one zero, their energies agreed within 0.13 meV per atom in nine of ten, but about one magnetic run in fifty ended in another state."}, "notes": ["A learned potential took the relaxation's first steps, and DFT finished it. No distortion of lower symmetry was looked for, except any that an order of spins or orbitals brings, so the crystal may be unstable against one.", "The values with spin–orbit coupling rest on a further run, with no atom moved. All the others leave it out.", "The hull is built from a list of measured and predicted phases of these elements, in the same method. Most of those were relaxed by a learned potential and then loosely by DFT, which in a few left the potential's cell as it was.", "In our tests the cohesive energies of 22 transition metals missed by 0.4 eV per atom on average, and a compound carries its elements' errors in proportion.", "The states at the Fermi level are averaged over about 0.1 eV.", "A label such as In1 counts that element's sites, in the structure's order.", "The formation energy is relative to hcp Y (ferromagnetic in r²SCAN, unlike the real metal; the moments lower that metal by about 40 meV per Y atom), fcc Ir and tetragonal In.", "Our list of phases has no other structure of this formula, so none was compared."], "structure": {"cell": {"a": 4.644, "c": 7.444}, "sites": [["Y", "1a", 0, 0, 0], ["Ir", "1b", 0, 0, 0.5], ["In", "1c", 0.5, 0.5, 0], ["In", "4i", 0, 0.5, 0.3012]], "relaxed_in": "r²SCAN", "before_relaxation": {"source": "a calculated one from the Open Quantum Materials Database", "space_group": "P4/mmm", "cell": {"a": 4.672, "c": 7.485}, "sites": [["Y", "1a", 0, 0, 0], ["Ir", "1b", 0, 0, 0.5], ["In", "1c", 0.5, 0.5, 0], ["In", "4i", 0, 0.5, 0.3001]]}}, "values": {"formation_energy_eV_per_atom": -0.482, "energy_above_hull_meV_per_atom": 0, "cohesive_energy_eV_per_atom": 3.8, "band_gap_eV": 0.0, "states_at_fermi_level_per_eV_per_atom": 0.31, "unenhanced_sommerfeld_coefficient_mJ_per_K2_per_mol_of_atoms": 0.72, "density_g_per_cm3": 8.85, "volume_Å3_per_atom": 22.93, "magnetic_order": "none", "formation_energy_with_spin_orbit_eV_per_atom": -0.482, "band_gap_with_spin_orbit_eV": 0.0, "states_at_fermi_level_with_spin_orbit_per_eV_per_atom": 0.3, "dimensions_of_bonding": 3, "is_polar": false, "nearest_neighbours_Å": {"Ir–In": 2.75, "In–In": 2.96, "Y–In": 3.23}, "neighbours": {"Y": "12 In (8 at 3.23 and 4 at 3.28 Å)", "Ir": "8 In at 2.75 Å [cube]", "In1": "8 In at 3.23 Å and 4 Y at 3.28 Å [cuboctahedron]", "In2": "2 Ir at 2.75 Å, 7 In (1 at 2.96, 2 at 3.23 and 4 at 3.28 Å) and 2 Y at 3.23 Å"}, "shortest_distances_of_other_pairs_Å": {"Y–Ir": 3.72}, "lowest_mixture_of_other_formulas": [{"formula": "Y2IrIn8", "space_group": "P4/mmm", "share_of_atoms": 0.673, "formation_energy_eV_per_atom": -0.501, "structure_is_by_analogy": true}, {"formula": "IrIn3", "space_group": "Pnma", "share_of_atoms": 0.245, "formation_energy_eV_per_atom": -0.269, "structure_is_from": "the Materials Project"}, {"formula": "YIrIn2", "space_group": "Cmcm", "share_of_atoms": 0.082, "formation_energy_eV_per_atom": -0.673, "structure_is_by_analogy": true}], "energy_above_that_mixture_meV_per_atom": -24}, "notes_on_the_results": {"notes": ["The relaxed crystal is itself among the listed phases, one built by analogy with a form of CeIrIn₅.", "No lower state came from starting with parallel or opposed spins."]}, "run_times": {"relaxation_and_ground_state": ["The learned potential PET-MAD, first guess at the structure, which DFT may not use (7 atoms): 13 s on 4 vCPUs (Intel Xeon).", "r²SCAN single point, 10 runs: from 6 s (7 atoms, 75 k-points, spin-polarised) to 33 s (14 atoms, 96 k-points, spin-polarised, light settings) on 4 vCPUs (AMD EPYC), summing to 2.2 min.", "r²SCAN relaxation (7 atoms, 256 k-points, 4 steps): 14 s on 4 vCPUs (AMD EPYC).", "r²SCAN single point with band energies (7 atoms, 294 k-points, bands at 138 k-points): 11 s on 4 vCPUs (AMD EPYC).", "r²SCAN single point with density of states (7 atoms, 128 k-points, 1,024-point k-mesh for the density of states): 14 s on 4 vCPUs (AMD EPYC).", "r²SCAN+SOC single point with density of states (7 atoms, 128 k-points, 1,024-point k-mesh for the density of states): 15 s on 16 vCPUs (AMD EPYC).", "Together these used 16 vCPU-minutes."]}}